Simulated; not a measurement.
{"material": "amorphous Al₀.₈Zn₀.₂O₁.₄ on monolayer WS₂", "family": "amorphous insulators on monolayer channels", "design": {"channel": "WS2", "host": "Al", "guest": "Zn", "share": 0.2, "nitrogen": 0}, "what": "one periodic stack of amorphous Al₀.₈Zn₀.₂O₁.₄ and monolayer WS₂, with two interfaces", "formula": "Al48W12Zn12H8O88S24", "method": "A stack is periodic, with one perfect trigonal prismatic sheet of 12 formula units between the two faces of a film of the insulator. The film was melted and quenched alone by the learned potential PET-MAD, with every mass set to 25 u, and four hydrogens on each face, which extra anions balance (two H₂O in an oxide). Restraints kept it within 21 Å, the anions apart, and each hydrogen on an anion near its face. That potential, with D3's dispersion, laid the sheet on the film and set the stack's height. Then r²SCAN+rVV10 relaxed its atoms for up to about eight steps at Γ, and r²SCAN at one other k-point lined up the sheet and the film's middle by the potentials at their atoms. The insulator's edges are medians over 6 cells of the glass alone, which PET-MAD quenched and r²SCAN relaxed. They are from PBE0 with 1/ε∞ of exact exchange, in one snapshot of PET-MAD's zero-point and 300 K vibrations. The sheet is cut from the 2H crystal, as r²SCAN+rVV10 relaxes that. Its edges are the free sheet's in HSE06, each moved as spin–orbit coupling moves r²SCAN's. The code is our DFT code, but for the crystal, the spin–orbit shifts and the glass's ε∞, which are VASP's.", "check_against_measurements": {"summary": "This method failed its check, against 20 barriers for holes by photoemission on MoS₂ and WS₂ of one or more layers. A change of insulator was 1.31 eV off (root mean square), where 0.5 was allowed and predicting no change gives 1.28. The values were 1.0 eV off, and the worst, one each of TiO₂ and ZnO, 2.5 eV. Three changes of channel on silica were 0.95 eV off, against 0.57. Six conduction edges by internal photoemission were from 0.4 eV too low to 1.4 eV too high. These figures are from before hydrogen was tethered to the anions in the melt. The channel's gap, which the barrier for electrons subtracts, is unchecked, as are the density, the permittivity and the bonds.", "properties": {}}, "caveats": ["The barriers rest on the dipoles of the film's faces, which the potential and the assumed amount of hydrogen set, and the standard errors leave that out. The potential feels no long-range field, and nothing keeps a film unpolarised. So a stack's barriers are for the film's middle, between faces whose own can differ by 2 eV. An insulator that is grown on a sheet may meet it quite differently, and its screening of the sheet's gap isn't included.", "A stack has a gap if r²SCAN gives it over 0.3 eV at its one k-point. The others are averaged in, and the mean is unsound if they are the majority.", "By our own rule, a cell is partly crystallised if its cations' strongest Bragg peak is over half a perfect crystal's. Glassy ones have 0.15 to 0.4 of it, and some lie between.", "The hybrid's gaps of these glasses can miss those of real films by about 2 eV either way. Silica's is 9.9 eV against a measured 8.9 (Afanas'ev and Stesmans, 2000).", "The quick quench leaves defects in some films, such as molecules of water, or silicon with under four anions."], "against_photoemission": "This very pair wasn't compared. In the check's Al₂O₃ on monolayer WS₂, the barrier for holes is 0.32 eV above one group's measured value. This design may miss by another amount.", "this_stack": {"electron_barrier_ev": 1.481, "hole_barrier_ev": 2.88, "r2scan_gap_at_one_k_point_ev": 2.383}, "mean_of_all_stacks": {"electron_barrier_ev": 1.305, "hole_barrier_ev": 3.057, "percent_with_a_gap": 100.0}, "partly_crystallised": false, "strongest_bragg_peak_of_the_cations": 0.177, "closest_pair_across_without_hydrogen": {"atoms": "S–O", "angstrom": 2.91}, "hydrogens_on_no_anion": 0, "quench_ps": 14.4, "structure_from_learned_potential": {"lattice_angstrom": [[10.97, 0.0, 0.0], [-5.485, 9.5, 0.0], [0.0, 0.0, 26.305]], "sites_fractional": [["W", 0.1528, 0.6644, 0.0577], ["S", 0.8186, 0.33, 0.0007], ["S", 0.8191, 0.3305, 0.1181], ["W", 0.3193, 0.9977, 0.0577], ["S", 0.986, 0.6638, 0.9986], ["S", 0.9875, 0.6647, 0.1175], ["W", 0.1528, 0.1642, 0.0592], ["S", 0.8195, 0.831, 0.9992], ["S", 0.8203, 0.831, 0.118], ["W", 0.3199, 0.4972, 0.0588], ["S", 0.9861, 0.1643, 0.9995], ["S", 0.9856, 0.164, 0.1184], ["W", 0.4871, 0.8309, 0.0584], ["S", 0.1532, 0.4963, 0.999], ["S", 0.1534, 0.4998, 0.1177], ["W", 0.4864, 0.3325, 0.0585], ["S", 0.1528, 0.9985, 0.999], ["S", 0.1538, 0.9966, 0.1179], ["W", 0.6533, 0.6635, 0.0588], ["S", 0.3188, 0.3303, 0.9994], ["S", 0.3195, 0.3318, 0.1188], ["W", 0.8198, 0.9974, 0.0587], ["S", 0.4868, 0.664, 0.9995], ["S", 0.4864, 0.6647, 0.1182], ["W", 0.6524, 0.1626, 0.0585], ["S", 0.3209, 0.8311, 0.9984], ["S", 0.3203, 0.8315, 0.1162], ["W", 0.8195, 0.4983, 0.0588], ["S", 0.4872, 0.1648, 0.9988], ["S", 0.4858, 0.1654, 0.1163], ["W", 0.9865, 0.8306, 0.0583], ["S", 0.6532, 0.4976, 0.999], ["S", 0.6533, 0.4976, 0.1183], ["W", 0.9867, 0.3305, 0.0591], ["S", 0.6531, 0.9966, 0.9995], ["S", 0.653, 0.9972, 0.1181], ["O", 0.5874, 0.5944, 0.7219], ["Al", 0.5141, 0.3664, 0.6061], ["Al", 0.2345, 0.6043, 0.4287], ["Al", 0.2691, 0.9803, 0.7526], ["Al", 0.2993, 0.1909, 0.3043], ["Al", 0.6674, 0.6464, 0.6605], ["O", 0.8406, 0.7048, 0.7761], ["Al", 0.6446, 0.0937, 0.3785], ["O", 0.0504, 0.6777, 0.6694], ["Al", 0.8209, 0.9352, 0.4854], ["O", 0.9517, 0.1518, 0.2772], ["O", 0.3478, 0.9227, 0.3057], ["Zn", 0.6807, 0.8302, 0.3753], ["Al", 0.4342, 0.623, 0.7195], ["O", 0.3175, 0.9757, 0.6853], ["Zn", 0.1671, 0.8795, 0.2763], ["O", 0.4968, 0.5533, 0.5051], ["Al", 0.7866, 0.2447, 0.8614], ["O", 0.2062, 0.6394, 0.8684], ["O", 0.5023, 0.7728, 0.5784], ["O", 0.0324, 0.3621, 0.3513], ["Zn", 0.958, 0.2181, 0.4023], ["O", 0.2027, 0.1174, 0.5364], ["O", 0.5164, 0.441, 0.8131], ["Al", 0.4891, 0.0735, 0.2758], ["Al", 0.9272, 0.8309, 0.5869], ["Al", 0.7421, 0.9176, 0.6643], ["O", 0.2204, 0.6721, 0.3694], ["O", 0.1782, 0.3565, 0.506], ["O", 0.0892, 0.9219, 0.7385], ["O", 0.6336, 0.4316, 0.4398], ["Al", 0.3666, 0.4621, 0.825], ["O", 0.354, 0.4969, 0.8908], ["O", 0.8584, 0.5224, 0.3578], ["O", 0.6723, 0.3972, 0.7558], ["O", 0.5592, 0.548, 0.6098], ["O", 0.3372, 0.7113, 0.6959], ["Al", 0.5751, 0.4242, 0.2719], ["O", 0.825, 0.3095, 0.695], ["O", 0.3033, 0.4624, 0.6947], ["Al", 0.6779, 0.4262, 0.3759], ["Al", 0.3827, 0.7909, 0.3368], ["Al", 0.7856, 0.0465, 0.3016], ["O", 0.9708, 0.0245, 0.8109], ["O", 0.4691, 0.0118, 0.214], ["O", 0.1814, 0.8634, 0.5152], ["Al", 0.6684, 0.5547, 0.7713], ["O", 0.8407, 0.4062, 0.6073], ["Zn", 0.3266, 0.4671, 0.2364], ["Zn", 0.5562, 0.7118, 0.2761], ["O", 0.944, 0.1239, 0.468], ["O", 0.9245, 0.8911, 0.5241], ["O", 0.5615, 0.2687, 0.6536], ["Al", 0.9609, 0.5374, 0.4853], ["O", 0.4941, 0.9243, 0.3874], ["Zn", 0.464, 0.9147, 0.458], ["O", 0.2904, 0.5024, 0.5862], ["O", 0.27, 0.7795, 0.6049], ["Al", 0.0333, 0.8475, 0.484], ["Al", 0.3424, 0.4333, 0.4724], ["O", 0.8606, 0.951, 0.7155], ["O", 0.746, 0.4817, 0.2568], ["O", 0.0437, 0.5086, 0.4319], ["O", 0.2837, 0.2658, 0.4465], ["O", 0.6328, 0.2488, 0.3843], ["Al", 0.4266, 0.7899, 0.6391], ["O", 0.0432, 0.5777, 0.2939], ["Zn", 0.0323, 0.7025, 0.7504], ["O", 0.4642, 0.2328, 0.2734], ["O", 0.7933, 0.8108, 0.6286], ["Al", 0.7066, 0.374, 0.6933], ["O", 0.3941, 0.6085, 0.7866], ["O", 0.3392, 0.2978, 0.6155], ["O", 0.8366, 0.0979, 0.6471], ["Zn", 0.4101, 0.4976, 0.3569], ["O", 0.0924, 0.5683, 0.5338], ["O", 0.6788, 0.1585, 0.5607], ["O", 0.5399, 0.9797, 0.6323], ["O", 0.9198, 0.6691, 0.4691], ["Zn", 0.1454, 0.4449, 0.8819], ["O", 0.0732, 0.3946, 0.6344], ["O", 0.3183, 0.7176, 0.4785], ["O", 0.9449, 0.3766, 0.895], ["O", 0.9425, 0.2667, 0.5566], ["O", 0.0265, 0.2458, 0.7353], ["Al", 0.0229, 0.197, 0.8024], ["Al", 0.2877, 0.1188, 0.4235], ["O", 0.4315, 0.9426, 0.5284], ["Zn", 0.6948, 0.6126, 0.4696], ["O", 0.5744, 0.7724, 0.6737], ["O", 0.6446, 0.0896, 0.3052], ["Al", 0.4603, 0.0825, 0.6447], ["Al", 0.8035, 0.1681, 0.5102], ["O", 0.742, 0.0964, 0.8977], ["Al", 0.541, 0.2829, 0.8034], ["O", 0.5138, 0.5307, 0.2429], ["Al", 0.1848, 0.6195, 0.2527], ["Al", 0.8877, 0.2736, 0.6249], ["O", 0.0933, 0.9272, 0.617], ["O", 0.1455, 0.441, 0.2418], ["O", 0.8044, 0.3685, 0.4956], ["Al", 0.5796, 0.9658, 0.5643], ["O", 0.3591, 0.6933, 0.2731], ["O", 0.567, 0.4625, 0.3383], ["Al", 0.6167, 0.2594, 0.4546], ["O", 0.3176, 0.5074, 0.4178], ["Al", 0.9358, 0.3421, 0.7486], ["O", 0.3975, 0.1391, 0.7772], ["O", 0.4229, 0.1265, 0.4662], ["Al", 0.3308, 0.0416, 0.5267], ["O", 0.2592, 0.332, 0.3056], ["O", 0.6809, 0.1296, 0.4541], ["Al", 0.9068, 0.5809, 0.6284], ["Zn", 0.1534, 0.5483, 0.6884], ["O", 0.1696, 0.0599, 0.2638], ["O", 0.7422, 0.8012, 0.4405], ["O", 0.9598, 0.7714, 0.2901], ["O", 0.8892, 0.2524, 0.8076], ["Al", 0.1302, 0.173, 0.4877], ["Al", 0.9334, 0.8951, 0.7668], ["Al", 0.9806, 0.1193, 0.6889], ["O", 0.7212, 0.9772, 0.5249], ["Al", 0.1156, 0.4243, 0.5568], ["Al", 0.7237, 0.3344, 0.5566], ["Zn", 0.2705, 0.6829, 0.7978], ["O", 0.7922, 0.0619, 0.3715], ["Al", 0.8873, 0.5868, 0.2929], ["O", 0.1114, 0.1707, 0.6443], ["Al", 0.468, 0.6003, 0.5662], ["O", 0.4942, 0.7037, 0.3499], ["Al", 0.2346, 0.3687, 0.6401], ["O", 0.1778, 0.7568, 0.2192], ["O", 0.7605, 0.5459, 0.6677], ["O", 0.1814, 0.3349, 0.8274], ["O", 0.7329, 0.8671, 0.297], ["O", 0.0489, 0.5237, 0.7529], ["Al", 0.0319, 0.5272, 0.3619], ["Al", 0.0855, 0.3151, 0.2936], ["Al", 0.1811, 0.8434, 0.6452], ["O", 0.306, 0.1216, 0.3606], ["O", 0.6494, 0.2719, 0.8477], ["O", 0.2244, 0.8175, 0.7801], ["O", 0.5806, 0.3519, 0.5489], ["Al", 0.2112, 0.1162, 0.6044], ["O", 0.9048, 0.6675, 0.5753], ["O", 0.1123, 0.0037, 0.4469], ["O", 0.3594, 0.0799, 0.593], ["Al", 0.2519, 0.7542, 0.5362], ["H", 0.4958, 0.0791, 0.1869], ["H", 0.2697, 0.8249, 0.2053], ["H", 0.0796, 0.0569, 0.2618], ["H", 0.902, 0.8155, 0.288], ["H", 0.1328, 0.662, 0.8727], ["H", 0.926, 0.3888, 0.9298], ["H", 0.6491, 0.0163, 0.8921], ["H", 0.4179, 0.5809, 0.9089]]}, "structure_after_r2scan": {"lattice_angstrom": [[10.97, 0.0, 0.0], [-5.485, 9.5, 0.0], [0.0, 0.0, 26.305]], "sites_fractional": [["W", 0.1387, 0.7066, 0.0589], ["S", 0.8052, 0.3728, 0.0006], ["S", 0.8055, 0.3728, 0.1195], ["W", 0.3056, 0.0404, 0.0591], ["S", 0.9716, 0.7061, 0.9995], ["S", 0.9729, 0.7067, 0.1191], ["W", 0.1387, 0.2065, 0.0606], ["S", 0.8054, 0.8729, 0.9999], ["S", 0.8065, 0.8738, 0.1193], ["W", 0.3061, 0.5399, 0.0602], ["S", 0.9736, 0.2068, 1.0], ["S", 0.9715, 0.2062, 0.1199], ["W", 0.473, 0.8735, 0.0596], ["S", 0.14, 0.539, 0.0], ["S", 0.1388, 0.541, 0.1192], ["W", 0.4731, 0.3743, 0.0602], ["S", 0.1387, 0.0411, 0.0], ["S", 0.139, 0.0386, 0.1195], ["W", 0.6394, 0.7064, 0.06], ["S", 0.3054, 0.3727, 0.0009], ["S", 0.3062, 0.374, 0.1206], ["W", 0.8062, 0.0403, 0.0593], ["S", 0.4724, 0.7061, 0.0004], ["S", 0.4729, 0.7073, 0.1199], ["W", 0.6389, 0.2055, 0.0597], ["S", 0.3064, 0.8738, 0.9993], ["S", 0.3053, 0.8733, 0.1175], ["W", 0.8057, 0.5401, 0.0598], ["S", 0.473, 0.208, 0.0], ["S", 0.4722, 0.2066, 0.119], ["W", 0.9725, 0.8731, 0.0594], ["S", 0.6387, 0.5399, 0.0001], ["S", 0.6405, 0.5408, 0.1198], ["W", 0.9727, 0.3726, 0.0599], ["S", 0.6385, 0.0391, 0.0001], ["S", 0.6405, 0.0394, 0.1191], ["O", 0.5963, 0.5904, 0.723], ["Al", 0.5154, 0.3562, 0.6062], ["Al", 0.2389, 0.591, 0.4285], ["Al", 0.2635, 0.9826, 0.7502], ["Al", 0.3019, 0.1805, 0.3033], ["Al", 0.673, 0.6334, 0.6613], ["O", 0.8527, 0.6949, 0.7759], ["Al", 0.648, 0.0815, 0.3787], ["O", 0.0471, 0.6638, 0.6701], ["Al", 0.8211, 0.921, 0.4847], ["O", 0.9565, 0.1409, 0.2768], ["O", 0.3553, 0.9131, 0.3057], ["Zn", 0.685, 0.817, 0.3748], ["Al", 0.4416, 0.6171, 0.719], ["O", 0.3081, 0.9661, 0.6842], ["Zn", 0.174, 0.8704, 0.277], ["O", 0.499, 0.5406, 0.5061], ["Al", 0.7958, 0.2458, 0.8625], ["O", 0.2153, 0.6515, 0.8581], ["O", 0.5067, 0.7627, 0.5801], ["O", 0.0375, 0.3511, 0.3509], ["Zn", 0.9612, 0.2066, 0.4019], ["O", 0.197, 0.0989, 0.5352], ["O", 0.5188, 0.434, 0.8134], ["Al", 0.4946, 0.0663, 0.2763], ["Al", 0.9254, 0.8143, 0.587], ["Al", 0.7531, 0.911, 0.6668], ["O", 0.2259, 0.6603, 0.3694], ["O", 0.1797, 0.3441, 0.5049], ["O", 0.1039, 0.9882, 0.7397], ["O", 0.6348, 0.4176, 0.4397], ["Al", 0.3698, 0.4605, 0.8249], ["O", 0.3623, 0.5177, 0.8883], ["O", 0.8626, 0.5096, 0.358], ["O", 0.6746, 0.387, 0.7564], ["O", 0.5593, 0.5374, 0.6116], ["O", 0.3366, 0.7033, 0.6976], ["Al", 0.5809, 0.4168, 0.2719], ["O", 0.8259, 0.2903, 0.6976], ["O", 0.3139, 0.457, 0.6917], ["Al", 0.6815, 0.4143, 0.3758], ["Al", 0.3882, 0.7799, 0.3368], ["Al", 0.7904, 0.0359, 0.3015], ["O", 0.9582, 0.0056, 0.82], ["O", 0.4716, 0.0165, 0.2129], ["O", 0.1816, 0.8481, 0.5147], ["Al", 0.6722, 0.5443, 0.7715], ["O", 0.8413, 0.386, 0.6095], ["Zn", 0.3303, 0.4561, 0.2355], ["Zn", 0.5603, 0.7014, 0.2755], ["O", 0.9453, 0.1103, 0.4674], ["O", 0.9209, 0.8729, 0.5241], ["O", 0.5576, 0.2565, 0.6551], ["Al", 0.9627, 0.5243, 0.4846], ["O", 0.4989, 0.9109, 0.3877], ["Zn", 0.4717, 0.8994, 0.4589], ["O", 0.2904, 0.4921, 0.5852], ["O", 0.2686, 0.7622, 0.6051], ["Al", 0.0333, 0.8337, 0.4837], ["Al", 0.346, 0.4199, 0.4725], ["O", 0.8618, 0.936, 0.7197], ["O", 0.752, 0.4742, 0.2569], ["O", 0.048, 0.4973, 0.4315], ["O", 0.2852, 0.2519, 0.4462], ["O", 0.6331, 0.2358, 0.3832], ["Al", 0.4314, 0.7824, 0.6406], ["O", 0.0484, 0.5672, 0.294], ["Zn", 0.0102, 0.6595, 0.7487], ["O", 0.47, 0.2256, 0.2749], ["O", 0.7984, 0.7962, 0.6317], ["Al", 0.7077, 0.3551, 0.6943], ["O", 0.3939, 0.6018, 0.7847], ["O", 0.3383, 0.2872, 0.6106], ["O", 0.8225, 0.0743, 0.6407], ["Zn", 0.4147, 0.4865, 0.3564], ["O", 0.0926, 0.5552, 0.5335], ["O", 0.676, 0.1452, 0.5574], ["O", 0.5316, 0.9695, 0.6317], ["O", 0.9201, 0.6552, 0.4688], ["Zn", 0.1496, 0.4575, 0.875], ["O", 0.0756, 0.3774, 0.6344], ["O", 0.3218, 0.7026, 0.4788], ["O", 0.9515, 0.3928, 0.8921], ["O", 0.944, 0.253, 0.5555], ["O", 0.0363, 0.2211, 0.7405], ["Al", 0.0232, 0.1823, 0.8094], ["Al", 0.2864, 0.1039, 0.4228], ["O", 0.4318, 0.9271, 0.5285], ["Zn", 0.6967, 0.5981, 0.4707], ["O", 0.5777, 0.7691, 0.6757], ["O", 0.6488, 0.078, 0.3047], ["Al", 0.4553, 0.0717, 0.6445], ["Al", 0.8039, 0.1544, 0.5095], ["O", 0.7744, 0.1083, 0.9011], ["Al", 0.544, 0.2741, 0.8045], ["O", 0.5174, 0.5205, 0.2423], ["Al", 0.1889, 0.6088, 0.252], ["Al", 0.8914, 0.2502, 0.6255], ["O", 0.0929, 0.9119, 0.6162], ["O", 0.1498, 0.431, 0.2408], ["O", 0.8073, 0.3559, 0.4952], ["Al", 0.5826, 0.9552, 0.5653], ["O", 0.3639, 0.684, 0.2723], ["O", 0.5747, 0.4565, 0.3382], ["Al", 0.6167, 0.2452, 0.4539], ["O", 0.3234, 0.4952, 0.4175], ["Al", 0.9444, 0.3186, 0.7476], ["O", 0.4027, 0.1295, 0.7774], ["O", 0.4229, 0.1128, 0.4656], ["Al", 0.3312, 0.0259, 0.5257], ["O", 0.2637, 0.3221, 0.3044], ["O", 0.6834, 0.1182, 0.4527], ["Al", 0.905, 0.5621, 0.6284], ["Zn", 0.1591, 0.5334, 0.685], ["O", 0.179, 0.0505, 0.2607], ["O", 0.7438, 0.7863, 0.4399], ["O", 0.9681, 0.7628, 0.2922], ["O", 0.8954, 0.2441, 0.8091], ["Al", 0.1307, 0.1609, 0.4869], ["Al", 0.9323, 0.886, 0.773], ["Al", 0.0358, 0.0848, 0.7052], ["O", 0.718, 0.9624, 0.5224], ["Al", 0.1165, 0.4109, 0.5557], ["Al", 0.7288, 0.3226, 0.5569], ["Zn", 0.2635, 0.6802, 0.785], ["O", 0.7964, 0.0509, 0.3711], ["Al", 0.8933, 0.5774, 0.2935], ["O", 0.118, 0.1552, 0.6477], ["Al", 0.4691, 0.5895, 0.5671], ["O", 0.4981, 0.6915, 0.349], ["Al", 0.2358, 0.355, 0.6392], ["O", 0.1815, 0.7467, 0.2193], ["O", 0.7612, 0.5282, 0.6687], ["O", 0.1851, 0.3264, 0.8314], ["O", 0.7369, 0.8562, 0.2968], ["O", 0.0564, 0.5038, 0.7509], ["Al", 0.0367, 0.5159, 0.3617], ["Al", 0.0896, 0.3051, 0.2928], ["Al", 0.1797, 0.8264, 0.6438], ["O", 0.3007, 0.1069, 0.3595], ["O", 0.6525, 0.2629, 0.8489], ["O", 0.1919, 0.8084, 0.7727], ["O", 0.5897, 0.3471, 0.5504], ["Al", 0.2109, 0.1028, 0.6027], ["O", 0.9013, 0.6496, 0.5759], ["O", 0.1112, 0.9879, 0.4458], ["O", 0.3595, 0.0694, 0.5915], ["Al", 0.2545, 0.7406, 0.536], ["H", 0.4882, 0.0902, 0.1894], ["H", 0.2717, 0.8156, 0.2047], ["H", 0.0884, 0.0454, 0.2572], ["H", 0.9115, 0.8082, 0.2902], ["H", 0.1507, 0.6853, 0.864], ["H", 0.9389, 0.4341, 0.9224], ["H", 0.7064, 0.0129, 0.893], ["H", 0.4155, 0.6166, 0.8961]]}, "definitions": "The barrier for holes is the channel's valence edge less the insulator's, and that for electrons is the insulator's conduction edge less the channel's. By our own rule, the glass's valence edge passes over one filled level for every 20 anions, which in oxides usually puts it 0.2 to 0.7 eV under the highest, and with nitrogen can put it further. Its conduction edge passes over up to as many empty levels that are spread over fewer than ten atoms.", "run_times": ["r²SCAN and HSE06 on the channel in our DFT code, 2 runs (3 to 12 atoms): 22 to 28 s each on 16 vCPUs (AMD EPYC, Intel Xeon).", "melt, quench and vibrations of the glass with PET-MAD, 6 runs (132 atoms): 2,350 to 3,470 s each on 4 vCPUs (AMD EPYC).", "r²SCAN relaxation of the glass in our DFT code, 6 runs (132 atoms): 108 to 522 s each on 16 vCPUs (AMD EPYC, Intel Xeon).", "levels of the glass in our DFT code, once with HSE06 and twice with dielectric-dependent PBE0, 6 runs (132 atoms): 245 to 534 s each on 16 vCPUs (AMD EPYC, Intel Xeon).", "melt and quench of the film with PET-MAD, 16 runs (156 atoms): 2,107 to 2,993 s each on 4 vCPUs (AMD EPYC).", "relaxation of the sheet on the film with PET-MAD and D3, 16 runs (192 atoms): 374 to 849 s each on 4 vCPUs (AMD EPYC).", "r²SCAN+rVV10 relaxation of the stack in our DFT code, 16 runs (192 atoms): 47 to 209 s each on 16 vCPUs (AMD EPYC, Intel Xeon)."]}